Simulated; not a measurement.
{"formula": "C12H18O4", "space_group": "P-1", "property": "electric field gradients and quadrupole couplings", "method": {"name": "r²SCAN+rVV10", "program": "dft", "known_error": "In our tests on 74 crystals, 83 quadrupole couplings of various elements lay typically 10% from the measured ones, and within 25% four times in five, though small ones can be far off."}, "notes": ["The gradients are for atoms at rest. Vzz is the tensor's principal value of largest size. A coupling is the size of eQVzz/h, for the isotope's tabulated quadrupole moment Q (Stone, IAEA, INDC(NDS)-0833, 2021). A site's number counts its element's sites in the structure's order.", "Our tests had no ²H. Where water or a CH₃, NH₃ or NH₄ group turns, a measured coupling is an average, and can be far smaller.", "The remaining notes are on the crystal's structure and ground state.", "In a crystal of molecules, the gap in r²SCAN+rVV10 was typically 35 to 45% narrower than by G₀W₀ in our tests."], "caution": "Some of these results are doubtful; see the notes after them.", "structure": {"cell": {"a": 6.586, "b": 9.582, "c": 9.763, "alpha": 101.14, "beta": 98.82, "gamma": 109.59}, "sites": [["C", "2i", 0.0381, 0.3817, 0.1655], ["C", "2i", 0.0325, 0.078, 0.3511], ["C", "2i", 0.0141, 0.7513, 0.9678], ["C", "2i", 0.0791, 0.1585, 0.233], ["C", "2i", 0.1166, 0.877, 0.8944], ["C", "2i", 0.181, 0.3393, 0.2798], ["C", "2i", 0.1991, 0.4142, 0.4358], ["C", "2i", 0.1959, 0.65, 0.8028], ["C", "2i", 0.3017, 0.8269, 0.8478], ["C", "2i", 0.3246, 0.5802, 0.8888], ["C", "2i", 0.4041, 0.8964, 0.7378], ["C", "2i", 0.4338, 0.8678, 0.317], ["H", "2i", 0.0714, 0.8842, 0.5857], ["H", "2i", 0.0491, 0.0462, 0.6942], ["H", "2i", 0.0412, 0.3758, 0.4668], ["H", "2i", 0.1176, 0.4979, 0.1551], ["H", "2i", 0.1352, 0.2427, 0.0002], ["H", "2i", 0.13, 0.7499, 0.0596], ["H", "2i", 0.1983, 0.1201, 0.1861], ["H", "2i", 0.1883, 0.1009, 0.4256], ["H", "2i", 0.1811, 0.9953, 0.9599], ["H", "2i", 0.1838, 0.6018, 0.6898], ["H", "2i", 0.2595, 0.5392, 0.4563], ["H", "2i", 0.3493, 0.3772, 0.2624], ["H", "2i", 0.3165, 0.387, 0.5073], ["H", "2i", 0.2781, 0.8781, 0.3314], ["H", "2i", 0.383, 0.4011, 0.8932], ["H", "2i", 0.4354, 0.8631, 0.9445], ["H", "2i", 0.4077, 0.7489, 0.2697], ["H", "2i", 0.4476, 0.0882, 0.5796], ["O", "2i", 0.2866, 0.4357, 0.8283], ["O", "2i", 0.4203, 0.827, 0.6248], ["O", "2i", 0.4806, 0.0497, 0.7831], ["O", "2i", 0.4535, 0.6513, 1.0066]], "relaxed_in": "r²SCAN+rVV10", "starting_structure": "a measured one from the Crystallography Open Database"}, "values": {"sites": {"C1": {"Vzz_1e21_V_per_m2": 1.09, "asymmetry": 0.35}, "C2": {"Vzz_1e21_V_per_m2": 0.5, "asymmetry": 0.48}, "C3": {"Vzz_1e21_V_per_m2": -0.63, "asymmetry": 0.79}, "C4": {"Vzz_1e21_V_per_m2": -0.52, "asymmetry": 0.51}, "C5": {"Vzz_1e21_V_per_m2": 0.92, "asymmetry": 0.5}, "C6": {"Vzz_1e21_V_per_m2": -0.6, "asymmetry": 0.74}, "C7": {"Vzz_1e21_V_per_m2": 0.5, "asymmetry": 0.1}, "C8": {"Vzz_1e21_V_per_m2": -1.07, "asymmetry": 0.59}, "C9": {"Vzz_1e21_V_per_m2": -0.94, "asymmetry": 0.68}, "C10": {"Vzz_1e21_V_per_m2": 4.18, "asymmetry": 0.84}, "C11": {"Vzz_1e21_V_per_m2": -3.7, "asymmetry": 0.97}, "C12": {"Vzz_1e21_V_per_m2": 4.89, "asymmetry": 0.08}, "H1": {"Vzz_1e21_V_per_m2": 2.81, "asymmetry": 0.02, "isotope": "2H", "quadrupole_coupling_size_MHz": 0.194, "highest_NQR_line_MHz": 0.147}, "H2": {"Vzz_1e21_V_per_m2": 2.79, "asymmetry": 0.02, "isotope": "2H", "quadrupole_coupling_size_MHz": 0.193, "highest_NQR_line_MHz": 0.145}, "H3": {"Vzz_1e21_V_per_m2": 2.78, "asymmetry": 0.02, "isotope": "2H", "quadrupole_coupling_size_MHz": 0.192, "highest_NQR_line_MHz": 0.145}, "H4": {"Vzz_1e21_V_per_m2": 2.77, "asymmetry": 0.02, "isotope": "2H", "quadrupole_coupling_size_MHz": 0.192, "highest_NQR_line_MHz": 0.145}, "H5": {"Vzz_1e21_V_per_m2": 2.76, "asymmetry": 0.01, "isotope": "2H", "quadrupole_coupling_size_MHz": 0.191, "highest_NQR_line_MHz": 0.144}, "H6": {"Vzz_1e21_V_per_m2": 2.8, "asymmetry": 0.01, "isotope": "2H", "quadrupole_coupling_size_MHz": 0.194, "highest_NQR_line_MHz": 0.146}, "H7": {"Vzz_1e21_V_per_m2": 2.73, "asymmetry": 0.02, "isotope": "2H", "quadrupole_coupling_size_MHz": 0.189, "highest_NQR_line_MHz": 0.142}, "H8": {"Vzz_1e21_V_per_m2": 2.83, "asymmetry": 0.01, "isotope": "2H", "quadrupole_coupling_size_MHz": 0.195, "highest_NQR_line_MHz": 0.147}, "H9": {"Vzz_1e21_V_per_m2": 2.81, "asymmetry": 0.03, "isotope": "2H", "quadrupole_coupling_size_MHz": 0.194, "highest_NQR_line_MHz": 0.147}, "H10": {"Vzz_1e21_V_per_m2": 2.71, "asymmetry": 0.04, "isotope": "2H", "quadrupole_coupling_size_MHz": 0.187, "highest_NQR_line_MHz": 0.143}, "H11": {"Vzz_1e21_V_per_m2": 2.74, "asymmetry": 0.03, "isotope": "2H", "quadrupole_coupling_size_MHz": 0.189, "highest_NQR_line_MHz": 0.143}, "H12": {"Vzz_1e21_V_per_m2": 2.73, "asymmetry": 0.01, "isotope": "2H", "quadrupole_coupling_size_MHz": 0.189, "highest_NQR_line_MHz": 0.142}, "H13": {"Vzz_1e21_V_per_m2": 2.81, "asymmetry": 0.02, "isotope": "2H", "quadrupole_coupling_size_MHz": 0.194, "highest_NQR_line_MHz": 0.147}, "H14": {"Vzz_1e21_V_per_m2": 2.75, "asymmetry": 0.08, "isotope": "2H", "quadrupole_coupling_size_MHz": 0.19, "highest_NQR_line_MHz": 0.147}, "H15": {"Vzz_1e21_V_per_m2": 2.46, "asymmetry": 0.14, "isotope": "2H", "quadrupole_coupling_size_MHz": 0.17, "highest_NQR_line_MHz": 0.134}, "H16": {"Vzz_1e21_V_per_m2": 2.59, "asymmetry": 0.01, "isotope": "2H", "quadrupole_coupling_size_MHz": 0.179, "highest_NQR_line_MHz": 0.135}, "H17": {"Vzz_1e21_V_per_m2": 2.81, "asymmetry": 0.08, "isotope": "2H", "quadrupole_coupling_size_MHz": 0.194, "highest_NQR_line_MHz": 0.15}, "H18": {"Vzz_1e21_V_per_m2": 2.78, "asymmetry": 0.07, "isotope": "2H", "quadrupole_coupling_size_MHz": 0.192, "highest_NQR_line_MHz": 0.148}, "O1": {"Vzz_1e21_V_per_m2": 12.2, "asymmetry": 0.2, "Vzz_axis": "at 47° to the line to its nearest atom, an H", "isotope": "17O", "quadrupole_coupling_size_MHz": 7.56, "highest_NQR_line_MHz": 2.25}, "O2": {"Vzz_1e21_V_per_m2": -14.8, "asymmetry": 0.01, "Vzz_axis": "at 89° to its shortest bond (to C)", "isotope": "17O", "quadrupole_coupling_size_MHz": 9.18, "highest_NQR_line_MHz": 2.76}, "O3": {"Vzz_1e21_V_per_m2": 15.7, "asymmetry": 0.37, "Vzz_axis": "at 34° to its shortest bond (to C)", "isotope": "17O", "quadrupole_coupling_size_MHz": 9.72, "highest_NQR_line_MHz": 2.84}, "O4": {"Vzz_1e21_V_per_m2": -13.8, "asymmetry": 0.28, "Vzz_axis": "at 87° to its shortest bond (to C)", "isotope": "17O", "quadrupole_coupling_size_MHz": 8.55, "highest_NQR_line_MHz": 2.53}}}, "ground_state": {"method": "r²SCAN+rVV10", "program": "dft", "energy_above_hull_meV_per_atom": 130, "magnetic_order": "none"}, "notes_on_the_results": {"notes": ["By Löwdin's projections, O2's p orbital along the axis of Vzz holds 1.81 electrons, and the two across it 1.48 each on average; O3's p orbital along the axis of Vzz holds 1.27 electrons, and the two across it 1.71 each on average; O4's p orbital along the axis of Vzz holds 1.81 electrons, and the two across it 1.49 each on average. These counts move charge from anions to cations, so they compare only between sites with like neighbours, and to about 0.03 electron. In our tests such counts followed large changes of a gradient, but not always those of about 10%.", "Where the asymmetry is near 1, Vzz's sign and axis say little.", "The remaining notes are on the crystal's structure and ground state.", "Its volume ends 8% smaller and its cell's c ends 6% shorter than in the measured structure from which it began. The calculation leaves out thermal and zero-point expansion."]}, "run_times": {"this_property": ["r²SCAN+rVV10 single point with electric field gradients (68 atoms, 72 k-points): 40 s on 16 vCPUs (Intel Xeon).", "r²SCAN+rVV10 single point (68 atoms, 72 k-points): 41 s on 16 vCPUs (Intel Xeon).", "Together these used 22 vCPU-minutes."]}}